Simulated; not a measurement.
{"formula": "K3CaCe2O6", "space_group": "C2/m", "property": "band gap", "method": {"name": "HSE06, without phonons or spin–orbit coupling", "program": "dft", "known_error": "We have no test on such magnets, and in our tests on 44 magnetic insulators of 3d metals HSE06 missed the measured gap by 0.7 eV on average."}, "notes": ["The least direct gap is taken within one spin.", "HSE06's band edges were sought on its k-mesh, at points where the ground state's bands lie at or near their edges, and where its own levels pointed to a narrower gap. So a place that symmetry doesn't fix is usually taken from those bands, and is only rough.", "Coordinates of k are in the reciprocal axes of the conventional cell.", "The remaining notes are on the crystal's structure and ground state.", "r²SCAN+U can choose the wrong magnetic order, or give one to a crystal that really has none."], "caution": "Some of these results are doubtful; see the notes after them.", "structure": {"cell": {"a": 6.17, "b": 10.685, "c": 6.518, "beta": 108.35}, "sites": [["K", "2a", 0, 0, 0], ["K", "4g", 0, 0.3381, 0], ["Ca", "2d", 0, 0.5, 0.5], ["Ce", "4h", 0, 0.1669, 0.5], ["O", "4i", 0.2197, 0, 0.6895], ["O", "8j", 0.2352, 0.3281, 0.6902]], "relaxed_in": "r²SCAN+U (U = 1 eV on Ce)", "starting_structure": "a calculated one from the Alexandria database"}, "values": {"band_gap_eV": 0.51, "gap_type": "indirect, but nearly direct", "valence_top_at": "near k = (0.33, 1, −0.11)", "conduction_bottom_at": "near k = (0.67, 0, −0.44)", "least_direct_gap_eV": 0.52, "least_direct_gap_at": "near k = (0.66, 0, −0.1)", "sizes_of_the_largest_moments_within_atomic_spheres_μB": {"Ce": 0.85}}, "ground_state": {"method": "r²SCAN+U", "program": "dft", "energy_above_hull_meV_per_atom": 0, "band_gap_eV": 0.0, "magnetic_order": "ferromagnetic", "kind_of_order_is_decided_in_this_method": false}, "notes_on_the_results": {"notes": ["Both edges belong to the majority spin.", "HSE06's state is the lower of two that were found with the d or f orbitals filled differently, by 2 meV per atom.", "The structure was relaxed as a metal's, since r²SCAN+U leaves it no gap.", "The remaining notes are on the crystal's structure and ground state.", "The magnetic order is undecided, since the lowest states are too close to rank with confidence.", "The ground state's Fermi level lies about 0.1 eV above a gap of about 2.4 eV, with 1 electron between them for every 12 atoms, and about 0.1 eV below a gap of about 1.0 eV, with 1 hole between them for every 12 atoms.", "The crystal comes out as a metal with its U, which suits insulators: a U favours moments, and an order of charges or orbitals that would open a gap can be missed."]}, "run_times": {"this_property": ["HSE06 single point with band energies, 3 runs (12 atoms, 84 k-points, spin-polarised): from 6.2 min (bands at 7 k-points) to 16 min (bands at 14 k-points) on 16 vCPUs, summing to 31 min.", "PBEsol+U single point, 2 runs (12 atoms, 18 k-points, spin-polarised): 11 to 19 s each on 4 vCPUs (Intel Xeon).", "PBEsol+U search for the lowest filling of the orbitals (12 atoms, 18 k-points, spin-polarised, light settings): 89 s on 4 vCPUs (AMD EPYC).", "Together these used 8.5 vCPU-hours."]}}